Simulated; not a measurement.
{"formula": "SrSn4Se5", "space_group": "Immm", "property": "refractive index and optical absorption", "method": {"name": "r²SCAN+rVV10 by independent particles, moved to HSE06's gap, without excitons, local fields, phonons or spin–orbit coupling", "program": "dft", "known_error": "In our tests on 54 crystals with direct gaps over 1.2 eV, it missed the refractive index measured below the gap by 3% on average, while Abbe numbers were about a quarter too high, and absorption near the edge was often only half the measured."}, "notes": ["Coordinates of k are in the reciprocal axes of the conventional cell."], "caution": "Some of these results are doubtful; see the notes after them.", "structure": {"cell": {"a": 4.279, "b": 6.045, "c": 21.45}, "sites": [["Sr", "2a", 0, 0, 0], ["Sn", "4i", 0, 0, 0.202], ["Sn", "4i", 0, 0, 0.3991], ["Se", "2d", 0.5, 0, 0.5], ["Se", "4j", 0.5, 0, 0.1039], ["Se", "4j", 0.5, 0, 0.3014]], "relaxed_in": "r²SCAN+rVV10", "starting_structure": "a calculated one from the Alexandria database"}, "values": {"refractive_index_at_long_wavelengths": 4.64, "electronic_permittivity": 21.5, "refractive_index_at_589_nm": 4.96, "refractive_index_at_589_nm_by_polarisation": {"along a": 4.69, "along b": 4.92, "along c": 5.3}, "birefringence_at_long_wavelengths": 0.896, "birefringence_at_589_nm": 0.615, "abbe_number": null, "onset_of_direct_absorption_at_1_per_μm_eV": 0.57, "onset_above_band_gap_eV": 0.14, "onset_of_direct_absorption_at_10_per_μm_eV": 1.28, "direct_absorption_at_589_nm_per_μm": 53, "efficiency_of_an_ideal_solar_cell_0.5_μm_thick_by_direct_absorption_percent": 10.5}, "ground_state": {"method": "r²SCAN+rVV10", "program": "dft", "energy_above_hull_meV_per_atom": 53, "magnetic_order": "none"}, "notes_on_the_results": {"notes": ["Every transition is moved up by 0.16 eV, which makes the least direct gap 0.52 eV, as in HSE06. The band gap in HSE06 is 0.43 eV, and without phonons nothing is absorbed between the two.", "The transition across r²SCAN+rVV10's least direct gap, at a point near k = (0, 0.47, 0), is weak: its Kane energy 2|p|²/m is 0.51 eV, as a mean over polarisations (0.00 along a, 0.00 along b and 1.5 along c). The first transition at that point whose mean Kane energy is 1 eV or more lies 0.12 eV higher.", "Some polarisation reaches 1 per μm at 0.56 eV, and at 0.77 eV all of them do, a spread of 0.21 eV. By axis, it is first reached at 0.77 eV along a, 0.56 eV along b and 0.58 eV along c.", "Up to 8 eV, the mean ε₂, smoothed, has a peak of 29 at 2.4 eV.", "Light of 589 nm lies above the direct gap, so the index there is the real part of a complex one, which we haven't tested and which can change fast with the wavelength. The mean index doesn't rise from 656 nm to 486, where it is 5.19 and 4.11, so it has no Abbe number.", "Sunlight (AM1.5G) offers 66.8 mA/cm² above the band gap of 0.43 eV, of which a film 500 nm thick on a mirror, with no reflection at its front, absorbs 64.1 by direct transitions. With only the radiative loss of a perfect absorber with that gap, a film's efficiency would be 10.5%.", "Spin–orbit coupling, which is left out, narrows the least direct gap by 0.12 eV, and may move the onsets by as much.", "The onsets share the error of HSE06's gap. In our tests on 27 semiconductors to which it gave under 1 eV, HSE06 missed the measured gap by 0.2 eV on average.", "The remaining notes are on the crystal's structure and ground state.", "In r²SCAN+rVV10, a gap as narrow as this crystal's is often half the real one, or less."]}, "run_times": {"this_property": ["HSE06 single point with band energies, 3 runs (10 atoms, 64 k-points): from 41 s (bands at 9 k-points) to 52 s (bands at 8 k-points) on 16 vCPUs (AMD EPYC), summing to 2.3 min.", "r²SCAN+rVV10 single point with independent-particle optics, 2 runs (10 atoms, 120 k-points): 46 s (1 k-point for the optics, 19 empty bands) and 18 min (55 empty bands) on 4 vCPUs (AMD EPYC).", "Together these used 1.9 vCPU-hours."]}}